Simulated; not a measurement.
{"material": "amorphous Hf₅₃Lu₄₇ oxide", "nominal_atomic_percent": {"Hf": 19.17, "Lu": 17.0, "O": 63.83}, "how_its_cells_were_made": "The learned potential PET-MAD-S 1.6 cooled 6 melts of about 100 atoms (starting temperature 4300 to 4500 K) at 95 to 99 K/ps, with its pressure corrected to DFT's, to 45% of their starting temperature, and then to 300 K in a few ps. VASP, in r²SCAN+rVV10 without spin, then relaxed each glass's atoms and volume at 0 K. Springs kept the hot anions from pairing. So fast a quench leaves more disorder than a real glass has, and the composition may really crystallise or unmix.", "cell": "Number 5 of 6. One cell's values scatter about the glass's.", "atoms_in_the_cell": {"Hf": 19, "Lu": 16, "O": 62}, "structure": {"method": "A learned potential's quench, last relaxed in r²SCAN+rVV10 by our DFT code.", "cubic_cell_side_angstrom": 10.9, "positions_angstrom": {"Hf": [[2.28, 4.0, 7.85], [3.36, 4.4, 4.86], [6.73, 4.81, 6.03], [1.09, 7.59, 7.9], [6.31, 6.7, 0.75], [6.56, 9.72, 6.6], [9.22, 1.86, 2.23], [7.88, 2.02, 5.78], [3.41, 1.58, 2.72], [9.91, 0.0, 7.41], [5.72, 9.39, 9.68], [8.64, 4.43, 0.24], [1.19, 7.44, 4.71], [0.69, 5.48, 10.35], [0.68, 1.7, 4.68], [9.77, 8.89, 10.55], [2.45, 9.75, 10.43], [9.23, 7.13, 2.3], [2.24, 10.41, 7.39]], "Lu": [[6.17, 3.65, 9.03], [9.9, 3.26, 8.29], [6.47, 10.03, 2.21], [6.43, 7.11, 3.93], [7.86, 0.88, 9.78], [9.19, 10.06, 4.22], [9.91, 5.02, 5.45], [4.72, 1.73, 6.03], [4.37, 6.75, 8.2], [3.97, 1.76, 10.4], [0.63, 4.51, 2.57], [0.47, 1.5, 10.72], [3.78, 9.65, 4.53], [3.26, 6.83, 1.98], [1.11, 9.84, 2.37], [5.98, 3.8, 2.64]], "O": [[9.63, 1.02, 5.44], [2.27, 5.75, 3.83], [5.09, 7.43, 10.21], [10.22, 8.76, 1.68], [2.06, 5.96, 8.82], [0.41, 9.45, 7.84], [7.82, 3.19, 1.67], [9.81, 5.03, 9.54], [8.28, 3.04, 9.75], [7.97, 8.54, 3.26], [1.1, 3.56, 9.54], [6.82, 5.06, 10.6], [6.16, 2.93, 6.91], [3.21, 5.42, 6.61], [2.55, 8.34, 3.45], [6.34, 10.71, 8.35], [10.56, 1.3, 8.82], [0.46, 3.85, 6.73], [3.92, 3.42, 8.94], [4.34, 10.4, 10.64], [1.91, 5.42, 1.04], [5.46, 8.06, 2.14], [8.52, 9.63, 6.27], [5.95, 1.82, 10.03], [2.25, 8.44, 6.21], [7.04, 9.96, 0.15], [2.32, 0.82, 1.08], [0.52, 10.17, 10.83], [7.55, 5.92, 2.35], [2.78, 8.68, 8.74], [2.44, 0.57, 9.08], [2.0, 3.01, 3.56], [10.73, 0.65, 3.11], [3.98, 10.68, 6.45], [2.23, 0.36, 4.02], [5.66, 8.76, 5.02], [0.1, 8.98, 4.2], [7.93, 0.51, 3.05], [8.99, 9.93, 9.07], [2.35, 8.46, 0.96], [0.09, 7.49, 9.73], [10.55, 6.24, 3.68], [7.21, 3.4, 4.48], [8.55, 3.92, 6.68], [8.28, 7.53, 0.39], [5.95, 5.47, 7.75], [0.21, 6.66, 6.38], [2.91, 2.88, 6.22], [6.5, 0.58, 5.54], [10.16, 5.68, 1.12], [7.93, 6.19, 5.26], [0.94, 0.66, 6.44], [5.22, 5.32, 4.66], [4.53, 2.77, 4.12], [4.51, 2.61, 1.44], [10.57, 3.12, 1.12], [4.68, 0.02, 3.03], [8.38, 1.41, 7.65], [4.97, 5.53, 1.8], [9.35, 0.85, 0.55], [10.26, 3.27, 3.99], [5.64, 8.35, 7.8]]}}, "density": {"method": "The volume that VASP's r²SCAN+rVV10 gave after the learned potential's quench.", "known_error": "It was 4% from the measured density (root mean square) in 45 oxide glasses and dense films.", "g_per_cm3": 9.21}, "thermal_conductivity": {"method": "Calculated by the harmonic theory of Allen and Feldman, in r²SCAN+rVV10 without spin, by our plane-wave PAW DFT code. That relaxed the cell's atoms again at its volume, to 0.003 eV/Å, and found its force constants by perturbation theory, at 500 eV and Γ. They were interpolated to 4×4×4 wavevectors, with the long-ranged forces of the Born charges. A mode's diffusivity sums its couplings to the others by the heat flux, and we gave that sum's delta function a Gaussian's standard deviation of 1.1 meV, which is four spacings of the lower half of the modes. The modes have Bose–Einstein statistics, and the structure is frozen at every temperature. Anharmonicity, the long free paths of sound waves, any electrons' heat and a film's interfaces are left out.", "known_error": "It usually reads low, and it failed its check on films. For about 55 bulk oxide glasses at room temperature, it gave a median 0.8 of the measured value, and 0.65 to 1.1 for eight in ten. About a quarter of those were measured as diffusivities, which we multiplied by our own heat capacities. For 19 oxide and nitride films the median was 0.8 too, but that range was 0.5 to 1.6, and it predicted the changes between one laboratory's films no better than assuming none. In–Zn and In–Ga–Zn oxides read 0.45 to 0.75, and no oxide of Hf or Zr could be checked. Other temperatures are nearly unchecked, and the cold values can be much lower still, as Si₃N₄'s was at 100 K.", "at_300_k_w_per_m_k": 0.742, "along_x_y_and_z_at_300_k_w_per_m_k": [0.737, 0.722, 0.767], "by_temperature_w_per_m_k": {"100 K": 0.395, "150 K": 0.526, "200 K": 0.623, "250 K": 0.693, "300 K": 0.742, "400 K": 0.803, "500 K": 0.836, "600 K": 0.855}}, "dielectric_response": {"method": "Perturbation theory in r²SCAN+rVV10 by our DFT code, on a shifted 2×2×2 mesh, with the ions' part from the harmonic modes at Γ. One soft mode can dominate that part in a cell.", "known_error": "These weren't themselves checked against measurements. In 356 oxide cells both constants were a median 2% above those of a method in VASP, whose static constant erred by about 25% against measured oxides. That one was 1.6 to 1.8 times too high for five of nine films with much La or Zr, and only 0.4 to 0.6 of the four highest measured constants, those of Nb₂O₅, SrTa₂O₆, LaLuO₃ and a bismuth borate.", "electronic_dielectric_constant": 4.05, "static_dielectric_constant": 16.8, "mean_born_charges_e": {"Hf": 4.8, "Lu": 3.74, "O": -2.44}}, "run_times": ["r²SCAN+rVV10 relaxation, perturbation theory with a field and Allen–Feldman sums in our DFT code (97 atoms): 825 s on 16 vCPUs (AMD EPYC)."]}